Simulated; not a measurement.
{"formula": "Ag4HgGe2S7", "space_group": "Cc", "property": "orbital make-up of the electronic states", "method": {"name": "r²SCAN, with Löwdin's projections of the states", "program": "our DFT code", "known_error": "In our tests on 61 crystals, our DFT code and VASP agreed within 0.05 eV on a centre and 1 point on a share nine times in ten, but another choice of orbitals often changes a share by 10 to 60% of itself, and typically moves a centre by 0.1 eV, or by 0.3 for an early metal's d and 0.7 for a metal's p."}, "notes": ["Our DFT code projects the states on free atoms' orbitals, made orthogonal by Löwdin's method, and our own script averages over energy, so counts and shares are approximate.", "A shell's centre is the mean energy of the middle 80% of its filled states, over all its element's atoms, and its marks are the means around their 10% and 90% points. Its count includes its share of the bonds, so a formally empty shell has one too.", "Energies are from the valence-band top, and states are counted down to −12 eV, or −17 for Hg 5d, Ge 4s, Ge 4p and S 3p. A shell may have gaps between its marks, so its centre is a mean and needn't be a level. Weight in a distant band can pull a mark far out, and the centre too.", "The shares of the highest filled and the lowest empty state are means over any states that are degenerate with them. Those within 0.3 eV can differ, since a flatter band nearby can outweigh that state.", "These states are calculated without spin–orbit coupling, which would split Hg 5d.", "The remaining notes are on the crystal's structure and ground state.", "r²SCAN puts Cu's and Ag's filled d levels too high, so such a compound's gap is typically 0.6 to 1.1 eV too narrow, and can close."], "caution": "Some of these results are doubtful; see the notes after them.", "values": {"filled_shells": {"Ag 4d": {"electrons_per_atom": 9.8, "centre_eV": -2.98, "lower_mark_eV": -4.3, "upper_mark_eV": -1.2}, "Hg 5d": {"electrons_per_atom": 9.9, "centre_eV": -6.79, "lower_mark_eV": -7.2, "upper_mark_eV": -5.3}, "Ge 4s": {"electrons_per_atom": 1.2, "centre_eV": -10.52, "lower_mark_eV": -14.8, "upper_mark_eV": -6.2}, "Ge 4p": {"electrons_per_atom": 2.2, "centre_eV": null, "lower_mark_eV": null, "upper_mark_eV": -2.2}, "S 3p": {"electrons_per_atom": 4.7, "centre_eV": -3.09, "lower_mark_eV": -6.0, "upper_mark_eV": -0.6}}, "shares_within_0.3_eV_of_the_valence_band_top_percent": {"S 3p": 65, "Ag 4d": 30, "Ge 4p": 1, "Hg 5d": 1, "the rest": 3}, "shares_within_0.3_eV_of_the_conduction_band_bottom_percent": {"S 3p": 26, "Ge 4s": 13, "Ag 4d": 2, "Ge 4p": 1, "the rest": 57}, "shares_of_the_highest_filled_state_percent": {"S 3p": 67, "Ag 4d": 29, "Hg 5d": 1, "the rest": 3}, "shares_of_the_lowest_empty_state_percent": {"S 3p": 18, "Ge 4s": 13, "Ag 4d": 1, "Ge 4p": 1, "the rest": 66}}, "structure": {"cell": {"a": 17.629, "b": 6.817, "c": 10.583, "beta": 92.8}, "sites": [["Ag", "4a", 0, 0.1066, 0], ["Ag", "4a", 0.0642, 0.2809, 0.3643], ["Ag", "4a", 0.2145, 0.3138, 0.0712], ["Ag", "4a", 0.2776, 0.1709, 0.4553], ["Hg", "4a", 0.4294, 0.1649, 0.1864], ["Ge", "4a", 0.1387, 0.1788, 0.7115], ["Ge", "4a", 0.3488, 0.3293, 0.784], ["S", "4a", 0.0497, 0.3298, 0.8213], ["S", "4a", 0.1075, 0.1257, 0.168], ["S", "4a", 0.1639, 0.3381, 0.5398], ["S", "4a", 0.244, 0.1703, 0.8551], ["S", "4a", 0.3147, 0.3592, 0.2517], ["S", "4a", 0.3903, 0.1852, 0.6119], ["S", "4a", 0.4342, 0.2882, 0.9416]], "relaxed_in": "r²SCAN", "starting_structure": "a calculated one from the Materials Project"}, "ground_state": {"method": "r²SCAN", "program": "our DFT code", "energy_above_hull_meV_per_atom": 3, "magnetic_order": "none"}, "notes_on_the_results": {"notes": ["Part of Ge 4p lies far down, among the s bands, which pull its lower mark down to −13.3 eV, and can pull its centre too, which comes out at −6.76 eV, so neither is given as a value.", "The rest of the states lies in shells that aren't named, such as most elements' outer s, or in no orbital, as between the atoms. At the conduction-band bottom it is so large that the named shells are a poor description. Most metals' empty p shells aren't projected on, so their neighbours' counts and shares take in part of that weight."]}, "run_times": {"this_property": ["Our DFT code, r²SCAN single point with density of states (28 atoms, 75 k-points, 486-point k-mesh for the density of states): 3.5 min on 16 vCPUs (AMD EPYC)."]}}